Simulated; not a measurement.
{"property": "hyperfine couplings of a paramagnetic defect, as ESR and ENDOR would see them", "host": "quartz-type GeO₂", "formula": "GeO2", "defect": "Hf on a site of Ge", "symbol": "Hf_Ge", "charge": 1, "spin_S": "1/2", "method": "Every coupling is calculated by DFT, and not measured, in the plane-wave PAW program VASP 6.6.1 (a patched build), with the tensors as in Szász, Hornos, Marsman and Gali (Phys. Rev. B 88, 075202). Each is under its method's name: the screened hybrid HSE06; DD-PBE0, an unscreened hybrid with a share of 1/ε∞ = 0.339 of exact exchange (with ε∞ from r²SCAN in our DFT code); the meta-GGA r²SCAN; or the GGA PBEsol. With less exact exchange a trapped carrier tends to spread further. The cell has 126 sites, on r²SCAN's lattice from our DFT code, with the Γ point alone, a cutoff of 400 eV and the PAW files Ge_d_GW, Hf_sv and O. The starting structure and the spin came from an earlier search over sites, shapes and spins, in r²SCAN and HSE06 in our DFT code. HSE06 relaxed it at that spin, aiming at forces under 0.05 eV/Å. Each method was then made self-consistent at that one structure and spin, from HSE06's orbitals. The contact term includes VASP's perturbative term for the core's polarisation at O, which VASP finds with a GGA's potential in every method. It leaves out the frozen core's polarisation at Ge and Hf. No quadrupole coupling is given for Hf, as the field gradient there depends too much on the PAW file or on spin–orbit coupling. The calculation is scalar-relativistic, with no spin–orbit coupling, and so has no g shift and no orbital term. It has no vibrations either. Nuclear spins, moments and abundances are from EasySpin's table, after Stone (IAEA INDC(NDS)-0658 and 0650).", "lab_check": "For nuclei other than transition-metal guests' own, the method passed its check against 73 measured couplings of 45 centres: HSE06's median error in a coupling's size was 7%, with 65 within 30%. DD-PBE0's was 7%, r²SCAN's 10% and PBEsol's 19%. HSE06's median error in 16 measured quadrupole couplings' sizes was 8%, and 58 of 71 centres had the point group of their source's model. Signs weren't checked, and many of the measured values were read from abstracts or from others' tables. Another 8 measured centres have no finished calculation.", "known_error": "In tests in HSE06 on a few centres, the largest coupling of the atom with the most spin changed by up to 7% in a cell twice as large (5 centres, in SiC, AlN, Si₃N₄ and HfO₂), by up to 3% with a higher cutoff and finer grids (9 centres), and by under 1% when relaxed further (10). In the first two of those tests, weaker couplings changed by up to 11% and 6%. All of those were at the Γ point. For five more centres in smaller cells of InGaZnO₄, In₂O₃ and ZnO, three of them at a mean-value point, the higher cutoff and finer grids changed none by over 4%. In narrower gaps the spin reaches further, and the errors are larger: for Se⁺ in Si, in PBEsol, 512 sites on a mesh changed the nearest Si's coupling by about 20%, and a weaker one by over a factor of two. Each PAW file was tested on a few small radicals or free ions, against all-electron X2C in PySCF in the same functional, with the coupling's operator by our own code. Each isotope below has VASP's error in a for the worst test with s-like spin, and for the worst with pure p or d spin, whose a comes from polarisation alone, where there was such a test. Those errors are percentages of the all-electron HSE06 value, and a positive one lies on the side away from zero. With p or d spin, much of r²SCAN's and PBEsol's difference from HSE06 in a is this error in the core's treatment, so b and the atoms' spins compare the functionals more fairly. The field gradients weren't tested in that way. Quadrupole couplings of B, Zn, Ga, Ge and In may be somewhat off. Searching 61 defects again, with three times the random moves, found a lower state at 7 of their 183 stable charges (4%).", "definitions": "Couplings are for H = S·A·I, with the state's whole spin S, and include the sign of the isotope's magnetic moment. The isotropic part a is the contact term. The axial part b is half of the dipolar principal value of largest size, so an axial tensor has a + 2b along its axis and a − b across it. At g = 2, 28.0 MHz splits a line by 1 mT. Vzz is the electric field gradient's principal value of largest size, and η is |Vxx − Vyy|/|Vzz|. In the methods other than HSE06, b and Vzz are from the principal values whose axes lie nearest to HSE06's. An atom's spin is the net spin, in electrons, of all the space that is nearer to it than to any other atom, so a vacancy's is shared among its neighbours. The parts by angular momentum are those within its PAW sphere, which misses much of a diffuse orbital and can take in some of a neighbour's. Places are in Å from the defect's middle. They and the axes are in the Cartesian frame of the primitive cell below. A small v is a vacancy.", "structure_in_HSE06": {"in_words": "One Hf lies on a 4-fold site of Ge, with 4 O at 1.90 to 2.11 Å.", "atoms_as_element_x_y_z_spin": ["Hf 0.00 0.00 0.00 -0.02", "O -0.74 1.62 0.64 0.00", "O 1.72 0.17 -0.80 0.01", "O -0.22 -1.35 1.32 0.06", "O -1.13 -0.87 -1.55 0.87"]}, "spin_on_all_atoms_by_element": {"HSE06": {"Ge": -0.01, "Hf": -0.02, "O": 1.03}, "DD-PBE0": {"Ge": -0.01, "Hf": -0.02, "O": 1.03}, "r²SCAN": {"Ge": -0.02, "Hf": -0.02, "O": 1.04}, "PBEsol": {"Ge": -0.02, "Hf": -0.02, "O": 1.03}}, "isotopes": {"¹⁷⁷Hf": {"I": "7/2", "γ/2π_MHz/T": 1.728, "Q_barn": 3.37, "natural_abundance_percent": 18.6, "tests_on_radicals": {"with pure d spin": "none", "with s-like spin": {"all_electron_a_in_HSE06_MHz": 511, "VASP's_error_percent": {"HSE06": 10, "r²SCAN": 10, "PBEsol": 12}}, "VASP's_error_in_b_in_HSE06_percent": -7}}, "¹⁷O": {"I": "5/2", "γ/2π_MHz/T": -5.774, "Q_barn": -0.0256, "natural_abundance_percent": 0.038, "tests_on_radicals": {"with s-like spin": {"all_electron_a_in_HSE06_MHz": -275, "VASP's_error_percent": {"HSE06": 3, "r²SCAN": 15, "PBEsol": 6}}, "with pure p spin": {"all_electron_a_in_HSE06_MHz": -58.8, "VASP's_error_percent": {"HSE06": 5, "r²SCAN": 69, "PBEsol": 19}}, "VASP's_error_in_b_in_HSE06_percent": 2}}, "⁷³Ge": {"I": "9/2", "γ/2π_MHz/T": -1.49, "Q_barn": -0.19, "natural_abundance_percent": 7.73, "tests_on_radicals": {"with s-like spin": {"all_electron_a_in_HSE06_MHz": -209, "VASP's_error_percent": {"HSE06": -3, "r²SCAN": -4, "PBEsol": 0}}, "with pure p spin": {"all_electron_a_in_HSE06_MHz": -60.2, "VASP's_error_percent": {"HSE06": -12, "r²SCAN": -18, "PBEsol": 1}}, "VASP's_error_in_b_in_HSE06_percent": -1}}}, "about_the_shells": "No symmetry was imposed on the runs. The approximate point group has those of the crystal's operations that keep the nearby atoms within 0.07 Å (0.2 Å in a flexible network, if its bonds match), and the main spins and their couplings within 15%, in HSE06 or on a mesh if one was run. Spins and tensors are averaged over it, since the supercell and its k-point often have less symmetry than the defect. Where they split like nuclei by more than that, the group found is too low. A shell is the nuclei of one element that lie about as far from the defect's middle and whose principal values match within about 5% of the largest, by symmetry or by chance. Its values are their mean, and its place, neighbours and axis are those of one of them. Only the defect's own atoms, those with the most spin and the most strongly coupled are given, and none that lies nearly as close to the defect's image in the next cell. The values are for one frozen structure, whose spin can be gathered on fewer atoms than ESR finds. A real centre that hops or tunnels between like distortions shows their average, and one on another of the host's sites may differ.", "approximate_point_group": "C1", "shells": [{"nucleus": "¹⁷⁷Hf", "count": 1, "role": "the defect's own", "place_Å": "0.00 0.00 0.00", "from_the_nearest_atom_with_the_most_spin_Å": 2.11, "neighbours": "4 O at 1.90 to 2.11 Å", "spin_on_each_atom": {"HSE06": -0.02, "DD-PBE0": -0.017, "r²SCAN": -0.023, "PBEsol": -0.016}, "spin_in_its_sphere_in_HSE06": {"s": -0.001, "p": -0.001, "d": -0.021}, "isotropic_a_MHz": {"HSE06": -29.1, "DD-PBE0": -30.7, "r²SCAN": -27.9, "PBEsol": -21.7}, "axial_b_MHz": {"HSE06": -1.16, "DD-PBE0": -1.32, "r²SCAN": -0.6, "PBEsol": -0.32}, "principal_values_in_HSE06_MHz": [-31.4, -28.9, -26.9]}, {"nucleus": "¹⁷O", "count": 1, "role": "the one with the most spin in HSE06", "place_Å": "-1.13 -0.87 -1.55", "neighbours": "1 Ge at 1.85 Å and 1 Hf at 2.11 Å", "spin_on_each_atom": {"HSE06": 0.866, "DD-PBE0": 0.917, "r²SCAN": 0.689, "PBEsol": 0.483}, "spin_in_its_sphere_in_HSE06": {"s": 0.012, "p": 0.686}, "isotropic_a_MHz": {"HSE06": -47.9, "DD-PBE0": -55.5, "r²SCAN": -80.0, "PBEsol": -16.2}, "core's_part_of_a_in_HSE06_MHz": 108, "axial_b_MHz": {"HSE06": -128, "DD-PBE0": -134, "r²SCAN": -103, "PBEsol": -69.9}, "principal_values_in_HSE06_MHz": [-303, 80.6, 79.1], "axis_of_b_in_HSE06": "-0.33 -0.63 0.70", "quadrupole_coupling_eQVzz/h_MHz": {"HSE06": -13.7, "DD-PBE0": -14.7, "r²SCAN": -10.0, "PBEsol": -5.39}, "η_in_HSE06": 0.59}, {"nucleus": "¹⁷O", "count": 1, "place_Å": "-0.22 -1.35 1.32", "from_the_nearest_atom_with_the_most_spin_Å": 3.05, "neighbours": "1 Ge at 1.74 Å and 1 Hf at 1.90 Å", "spin_on_each_atom": {"HSE06": 0.056, "DD-PBE0": 0.038, "r²SCAN": 0.081, "PBEsol": 0.077}, "spin_in_its_sphere_in_HSE06": {"s": 0.001, "p": 0.051}, "isotropic_a_MHz": {"HSE06": -6.36, "DD-PBE0": -5.88, "r²SCAN": -10.5, "PBEsol": -3.57}, "core's_part_of_a_in_HSE06_MHz": 8.29, "axial_b_MHz": {"HSE06": -9.57, "DD-PBE0": -6.74, "r²SCAN": -13.1, "PBEsol": -11.7}, "principal_values_in_HSE06_MHz": [-25.5, 3.45, 2.97], "axis_of_b_in_HSE06": "0.59 0.57 0.58", "quadrupole_coupling_eQVzz/h_MHz": {"HSE06": -4.28, "DD-PBE0": -4.44, "r²SCAN": -4.01, "PBEsol": -4.23}, "η_in_HSE06": 0.58}, {"nucleus": "¹⁷O", "count": 1, "place_Å": "-0.19 -1.20 -4.28", "from_the_nearest_atom_with_the_most_spin_Å": 2.91, "neighbours": "2 Ge at 1.75 Å", "spin_on_each_atom": {"HSE06": 0.019, "DD-PBE0": 0.012, "r²SCAN": 0.044, "PBEsol": 0.051}, "spin_in_its_sphere_in_HSE06": {"s": 0.001, "p": 0.017}, "isotropic_a_MHz": {"HSE06": -6.96, "DD-PBE0": -6.06, "r²SCAN": -10.7, "PBEsol": -6.4}, "core's_part_of_a_in_HSE06_MHz": 2.75, "axial_b_MHz": {"HSE06": -3.63, "DD-PBE0": -2.53, "r²SCAN": -7.39, "PBEsol": -8.06}, "principal_values_in_HSE06_MHz": [-14.2, -3.35, -3.31], "axis_of_b_in_HSE06": "-0.27 0.41 0.87", "quadrupole_coupling_eQVzz/h_MHz": {"HSE06": -7.26, "DD-PBE0": -7.35, "r²SCAN": -6.8, "PBEsol": -6.81}, "η_in_HSE06": 0.69}, {"nucleus": "⁷³Ge", "count": 1, "place_Å": "-2.88 -0.60 -2.08", "from_the_nearest_atom_with_the_most_spin_Å": 1.85, "neighbours": "4 O at 1.71 to 1.85 Å", "spin_on_each_atom": {"HSE06": -0.01, "DD-PBE0": -0.009, "r²SCAN": -0.011, "PBEsol": -0.007}, "spin_in_its_sphere_in_HSE06": {"s": -0.004, "p": -0.012, "d": 0.001}, "isotropic_a_MHz": {"HSE06": 11.3, "DD-PBE0": 11.4, "r²SCAN": 10.7, "PBEsol": 8.6}, "axial_b_MHz": {"HSE06": 0.38, "DD-PBE0": 0.41, "r²SCAN": 0.36, "PBEsol": 0.24}, "principal_values_in_HSE06_MHz": [12.1, 11.2, 10.7], "axis_of_b_in_HSE06": "0.99 0.06 0.11", "quadrupole_coupling_eQVzz/h_MHz": {"HSE06": -63.9, "DD-PBE0": -67.7, "r²SCAN": -53.4, "PBEsol": -44.8}, "η_in_HSE06": 0.09}, {"nucleus": "¹⁷O", "count": 1, "place_Å": "-2.78 0.49 -3.40", "from_the_nearest_atom_with_the_most_spin_Å": 2.83, "neighbours": "2 Ge at 1.71 to 1.75 Å", "spin_on_each_atom": {"HSE06": 0.033, "DD-PBE0": 0.025, "r²SCAN": 0.04, "PBEsol": 0.041}, "spin_in_its_sphere_in_HSE06": {"p": 0.03}, "isotropic_a_MHz": {"HSE06": 1.58, "DD-PBE0": 1.29, "r²SCAN": -1.28, "PBEsol": 0.24}, "core's_part_of_a_in_HSE06_MHz": 5.03, "axial_b_MHz": {"HSE06": -6.2, "DD-PBE0": -5.04, "r²SCAN": -7.06, "PBEsol": -6.73}, "principal_values_in_HSE06_MHz": [-10.8, 7.84, 7.7], "axis_of_b_in_HSE06": "0.78 -0.37 0.51", "quadrupole_coupling_eQVzz/h_MHz": {"HSE06": -7.97, "DD-PBE0": -8.07, "r²SCAN": -7.65, "PBEsol": -7.68}, "η_in_HSE06": 0.56}, {"nucleus": "⁷³Ge", "count": 1, "place_Å": "0.79 -2.66 1.90", "from_the_nearest_atom_with_the_most_spin_Å": 4.33, "neighbours": "4 O at 1.72 to 1.74 Å", "spin_on_each_atom": {"HSE06": -0.001, "DD-PBE0": 0.0, "r²SCAN": -0.001, "PBEsol": -0.001}, "spin_in_its_sphere_in_HSE06": {"p": -0.001, "d": 0.001}, "isotropic_a_MHz": {"HSE06": 1.52, "DD-PBE0": 1.07, "r²SCAN": 2.67, "PBEsol": 2.31}, "axial_b_MHz": {"HSE06": -0.04, "DD-PBE0": -0.03, "r²SCAN": -0.04, "PBEsol": -0.03}, "principal_values_in_HSE06_MHz": [1.58, 1.54, 1.45], "quadrupole_coupling_eQVzz/h_MHz": {"HSE06": -10.9, "DD-PBE0": -11.0, "r²SCAN": -9.84, "PBEsol": -8.48}, "η_in_HSE06": 0.92}, {"nucleus": "⁷³Ge", "count": 1, "place_Å": "-1.72 1.81 -3.86", "from_the_nearest_atom_with_the_most_spin_Å": 3.59, "neighbours": "4 O at 1.73 to 1.76 Å", "spin_on_each_atom": {"HSE06": -0.001, "DD-PBE0": -0.001, "r²SCAN": -0.001, "PBEsol": -0.001}, "spin_in_its_sphere_in_HSE06": {"p": -0.001}, "isotropic_a_MHz": {"HSE06": 1.26, "DD-PBE0": 0.99, "r²SCAN": 1.7, "PBEsol": 1.39}, "axial_b_MHz": {"HSE06": -0.06, "DD-PBE0": -0.05, "r²SCAN": -0.06, "PBEsol": -0.06}, "principal_values_in_HSE06_MHz": [1.34, 1.3, 1.15], "axis_of_b_in_HSE06": "-0.27 0.77 -0.59", "quadrupole_coupling_eQVzz/h_MHz": {"HSE06": -18.2, "DD-PBE0": -18.7, "r²SCAN": -16.3, "PBEsol": -14.7}, "η_in_HSE06": 0.22}], "agreement_between_methods": {"about": "Each is against HSE06. The overlap is 1 − Σ|s − s′|/Σ(|s| + |s′|) over all atoms, and is 1 where their spins are the same. The counts and the mean are over the shells above that have a principal value of 5 MHz or more in HSE06, and the mean is of the changes' sizes, in the principal value whose axis lies nearest to that of HSE06's largest.", "DD-PBE0": {"overlap_of_the_atoms'_spins": 0.95, "shells_with_the_same_sign_of_a": "6 of 6", "same_strongest_shell": true, "mean_change_in_the_largest_principal_value_percent": 13}, "r²SCAN": {"overlap_of_the_atoms'_spins": 0.83, "shells_with_the_same_sign_of_a": "5 of 6", "same_strongest_shell": true, "mean_change_in_the_largest_principal_value_percent": 31}, "PBEsol": {"overlap_of_the_atoms'_spins": 0.63, "shells_with_the_same_sign_of_a": "6 of 6", "same_strongest_shell": true, "mean_change_in_the_largest_principal_value_percent": 31}}, "host_crystal": {"space_group": "P3_121", "primitive_cell_Å": ["4.9873 0.0000 0.0000", "-2.4936 4.3191 0.0000", "0.0000 0.0000 5.6746"], "supercell_matrix": [[0, 1, -2], [2, -1, 0], [-3, -2, 0]], "nearest_image_Å": 12.4}, "run_times": ["a rough start in PBEsol or PBEsol+U, an HSE06 relaxation, and the couplings in HSE06 and then in the three other methods, in VASP (126 atoms): 7,949 s on 16 vCPUs (AMD EPYC)."]}